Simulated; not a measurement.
{"formula": "Sc3Cu4Ge4", "space_group": "Immm", "property": "surface energy and work function", "of": {"face": "(0 0 1)", "terminations": ["half a plane of Sc, with 2 Cu at 0.59 Å beneath it as cut", "half a plane of Sc, with ScGe2 at 1.69 Å beneath it as cut"]}, "method": {"name": "r²SCAN on a slab", "program": "dft", "known_error": "In our r²SCAN tests, work functions were 0.2 eV too low on average and up to 0.7 (37 faces of 16 crystals), and five elements' mean surface energies within 21% of measurement; compounds' are untested."}, "notes": ["The surface stress is rough: in our test on one face of a metal, it went from 0.8 to 1.9 N/m with the mesh and the thickness.", "The cut leaves half of one plane on each side, and a face that ends in a whole plane can have very different values.", "The cut breaks 26.9 Sc–Cu (2.89 to 3.29 Å), 15.4 Sc–Ge (2.88 to 2.91 Å), 7.7 Cu–Ge (2.40 Å) and 5.8 Sc–Sc (3.38 to 3.67 Å) bonds per nm², for the two new faces together.", "The slab's two sides differ, so its energy and stress are their means, and any pair of numbers is in the order of the terminations.", "The slab is bare and stoichiometric. A learned potential (PET-OMat) chose its cut and starting positions, from which r²SCAN relaxed it, with its middle held. A reconstruction may have been missed, and no other thickness was tried."], "structure": {"cell": {"a": 4.002, "b": 6.508, "c": 13.292}, "sites": [["Sc", "2a", 0, 0, 0], ["Sc", "4j", 0.5, 0, 0.3727], ["Cu", "8l", 0, 0.3064, 0.3281], ["Ge", "4h", 0, 0.1932, 0.5], ["Ge", "4i", 0, 0, 0.2169]], "relaxed_in": "r²SCAN", "starting_structure": "a calculated one from the Materials Project", "slab": {"atoms": 44, "thickness_A": 13.3, "surface_cell": {"a": 6.51, "b": 8.0, "gamma": 90.0}}}, "values": {"mean_surface_energy_J_per_m2": 1.58, "work_function_eV": [3.52, 2.89], "mean_tensile_surface_stress_averaged_over_directions_N_per_m": 0.8, "outer_atoms_move_out_from_slab_middle_A": [{"Sc": -0.21}, {"Sc": -0.31}]}, "ground_state": {"method": "r²SCAN", "program": "dft", "energy_above_hull_meV_per_atom": 0, "magnetic_order": "none"}, "notes_on_the_results": {"notes": ["Another cut of this face gives 1.65 J/m², as the mean of its two sides."]}, "run_times": {"this_property": ["The learned potential PET-OMat, first guess at the structure, which DFT may not use (11 atoms): 9 s on 4 vCPUs (Intel Xeon).", "The learned potential PET-OMat, screening and relaxations of candidate slabs, 3 runs (at most 112 atoms): from 72 s (1 face) to 4.0 min (13 faces) on 16 vCPUs, summing to 6.7 min.", "r²SCAN relaxation in a fixed cell, 4 runs (cell with vacuum): from 37 s (22 atoms, 54 k-points, 5 steps) to 2.0 min (55 atoms, 20 k-points, 6 steps) on 16 vCPUs (AMD EPYC), summing to 4.9 min.", "r²SCAN single point, 7 runs: from 29 s (11 atoms, 1,260 k-points) to 2.0 min (44 atoms, 63 k-points, cell with vacuum) on 16 vCPUs (AMD EPYC), summing to 9.1 min.", "r²SCAN single point (11 atoms, 1,296 k-points): 91 s on 4 vCPUs (Intel Xeon 6975P-C).", "Together these used 5.6 vCPU-hours.", "These runs were for 4 cuts of its faces together."]}}